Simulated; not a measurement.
{"formula": "NpIBr6", "space_group": "C2/m", "property": "magnetic ordering temperature, exchange couplings and magnons", "method": {"name": "r²SCAN+rVV10 fit to collinear orders' energies, with a classical Monte Carlo", "program": "The DFT code and UppASD 6.0.2", "known_error": "Our tests had too few crystals with such spins to give its error."}, "notes": ["The couplings are from the energies of collinear orders, with the relaxed crystal held. 14 runs were made, in cells of up to 32 atoms. The k-meshes have 8 to 20 points.", "The Curie–Weiss temperature is much rougher than an ordering temperature, and can have the wrong sign where couplings compete.", "With the same couplings, quantum spins S would have mean-field and Curie–Weiss temperatures (S + 1)/S times as large as these classical ones.", "The remaining notes are on the crystal's structure and ground state.", "A partly filled 5f shell has several states in r²SCAN, and a calculation can end in one that is up to 0.1 eV per atom above the lowest, with another gap and another ranking of the magnetic orders.", "The ground state's moments on neptunium are the spins alone, without the orbital moments that spin–orbit coupling brings. The real moments on neptunium, and their order, may be quite different, or they may vanish.", "r²SCAN puts the filled 5f levels of neptunium too high and the empty ones too low, so the real gap may be much wider than r²SCAN's, as it was by 1.5 to 2 eV in our tests of three dioxides.", "With spin–orbit coupling a gap in r²SCAN+rVV10 is usually too narrow, so it needn't be nearer the real one than the gap without.", "r²SCAN+rVV10 can choose the wrong magnetic order, or give one to a crystal that really has none."], "caution": "Some of these results are doubtful; see the notes after them.", "values": {"neel_temperature_K": null}, "structure": {"cell": {"a": 6.926, "b": 11.285, "c": 8.528, "beta": 109.75}, "sites": [["Np", "2a", 0, 0, 0], ["I", "2d", 0, 0.5, 0.5], ["Br", "4i", 0.4285, 0, 0.1683], ["Br", "8j", 0.0473, 0.1637, 0.7968]], "relaxed_in": "r²SCAN+rVV10", "starting_structure": "a calculated one from the Alexandria database"}, "ground_state": {"method": "r²SCAN+rVV10", "program": "dft", "energy_above_hull_meV_per_atom": 62, "magnetic_order": "antiferromagnetic"}, "notes_on_the_results": {"notes": ["The fit is too poor for any of the figures below to be given as a value. Such a misfit comes from couplings of more than two spins, from orbitals that are filled differently in different orders, or from longer couplings than could be fitted.", "They are fitted to E = −Σ J e·e over pairs of unit vectors, so a positive J favours parallel spins. There are 4 couplings, out to 9.0 Å, which take in those of longer bonds. Of the couplings, 2 are too small to tell from none, and taken as none. The fit misses the energies by 0.07 meV per spin, where those energies span 0.93 meV per spin. The spins are Np 2.0 μB, by the orders' net moments. Spin–orbit coupling is left out, and the functional describes the f moments of Np badly, so what follows may be far from the truth.", "The chief couplings in meV, each with the first atom's number of such neighbours and how their spins lie: Np–Np −0.10 (4 at 6.62 Å, opposed), −0.25 (2 at 8.99 Å, opposed).", "All of one atom's couplings add up to: Np +0.90 meV. In such a sum each counts as positive where it favours this order. In the model, parallel spins lie 0.90 meV per spin above this order, with the structure held.", "In the model this order is stable against every small turn, so no spiral, canting or other order lies lower.", "In a classical Monte Carlo (UppASD) it orders at 2.4 K, against 3.5 K in mean field. The order's stiffness depends on distant couplings, which stand in for all longer ones, so the Monte Carlo's figure is rough. The Curie–Weiss temperature is −3.5 K for these classical spins.", "Magnons, by UppASD's linear spin-wave theory without anisotropy: their band is 0.90 meV wide, and long waves travel at 0.92 km/s in the fastest direction and 0.28 in the slowest. But the long waves depend too much on distant couplings for that to be given as a value."]}, "run_times": {"this_property": ["r²SCAN+rVV10 single point, 14 runs (spin-polarised): from 46 s (16 atoms, 18 k-points) to 2.4 min (32 atoms, 12 k-points) on 16 vCPUs (Intel Xeon), summing to 19 min.", "UppASD, classical Heisenberg Monte Carlo temperature scan with the model's ground state and spin waves (2 spins and 6 couplings per cell, supercells of some thousands of spins): 20 s on 16 vCPUs (AMD EPYC).", "Together these used 5.2 vCPU-hours."]}}